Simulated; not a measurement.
{"formula": "Ru2TaSn", "space_group": "I4/mmm", "property": "Bader charges", "method": {"name": "r²SCAN, with Bader's analysis of the density", "program": "our DFT code", "known_error": "In our tests on over 100 crystals, our DFT code's and VASP's mean charges of an element differed by 0.01 e in the median, and by about 0.3 e at most, in perchlorates, where our DFT code's match a calculation with all the electrons."}, "notes": ["A Bader charge is not an oxidation state: in a salt it's usually smaller, and in an alloy it also counts how the atoms share the space.", "Our own script averages the atoms' charges, and gives any maximum of the density on a bond between two like atoms of a non-metal or metalloid to those atoms.", "Electrons between the atoms, as in an electride, count as an atom's unless the density has a maximum there.", "The values leave out spin–orbit coupling.", "The remaining notes are on the crystal's structure and ground state.", "The magnetic orders were compared without spin–orbit coupling, which is strong on Ru, and can change which is lowest.", "r²SCAN can give a metal moments that are too large, or that the real one lacks, and can choose the wrong order."], "caution": "The crystal's structure or ground state is in some doubt; see the notes after the results.", "values": {"mean_charges_e": {"Ru": -0.89, "Ta": 1.34, "Sn": 0.44}, "mean_basin_volumes_Å3": {"Ru": 17.6, "Ta": 13.4, "Sn": 15.7}}, "structure": {"cell": {"a": 4.567, "c": 6.159}, "sites": [["Ru", "4d", 0, 0.5, 0.25], ["Ta", "2a", 0, 0, 0], ["Sn", "2b", 0, 0, 0.5]], "relaxed_in": "r²SCAN", "starting_structure": "a calculated one from the Open Quantum Materials Database"}, "ground_state": {"method": "r²SCAN", "program": "our DFT code", "energy_above_hull_meV_per_atom": 26, "magnetic_order": "antiferromagnetic", "kind_of_order_is_decided_in_this_method": false}, "notes_on_the_results": {"notes": ["The remaining notes are on the crystal's structure and ground state.", "The crystal's relaxation began in space group Fm-3m with 4 atoms in the primitive cell, and didn't keep that symmetry.", "The crystal lies 26 meV per atom above another structure of this formula, one from OQMD in space group I4/mmm too, with much the same sites.", "The magnetic order is undecided, since the lowest states are too close to rank with confidence."]}, "run_times": {"this_property": ["Our DFT code, r²SCAN single point with Bader charges (8 atoms, 720 k-points, spin-polarised): 1.8 min on 4 vCPUs (Intel Xeon)."]}}